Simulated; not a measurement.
{"formula": "CaLaCu", "space_group": "I4mm", "property": "Bader charges", "method": {"name": "r²SCAN+rVV10, with Bader's analysis of the density", "program": "our DFT code", "known_error": "In our tests on over 100 crystals, our DFT code's and VASP's mean charges of an element differed by 0.01 e in the median, and by about 0.3 e at most, in perchlorates, where our DFT code's match a calculation with all the electrons."}, "notes": ["A Bader charge is not an oxidation state: in a salt it's usually smaller, and in an alloy it also counts how the atoms share the space.", "Our own script averages the atoms' charges, and gives any maximum of the density on a bond between two like atoms of a non-metal or metalloid to those atoms.", "Electrons between the atoms, as in an electride, count as an atom's unless the density has a maximum there."], "caution": "The crystal's structure or ground state is in some doubt; see the notes after the results.", "structure": {"cell": {"a": 3.584, "c": 13.421}, "sites": [["Ca", "2a", 0, 0, 0], ["La", "2a", 0, 0, 0.2589], ["Cu", "2a", 0, 0, 0.6334]], "relaxed_in": "r²SCAN+rVV10", "starting_structure": "a calculated one from the Alexandria database"}, "values": {"mean_charges_e": {"Ca": 1.15, "La": 0.47, "Cu": -1.62}, "mean_basin_volumes_Å3": {"Ca": 18.6, "La": 36.4, "Cu": 31.2}}, "ground_state": {"method": "r²SCAN+rVV10", "program": "our DFT code", "energy_above_hull_meV_per_atom": 86, "magnetic_order": "ferromagnetic"}, "notes_on_the_results": {"notes": ["The remaining notes are on the crystal's structure and ground state.", "Another structure of this formula, one from Alexandria in space group Cmcm, lies 57 meV per atom below the crystal.", "DFT often gives a metal weak moments that the real one lacks, so this one's may not be real."]}, "run_times": {"this_property": ["Our DFT code, r²SCAN+rVV10 single point with Bader charges (3 atoms, 2,700 k-points, spin-polarised): 3.2 min on 4 vCPUs (Intel Xeon)."]}}